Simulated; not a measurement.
{"formula": "MnRh6In5", "space_group": "Cmmm", "property": "magnetic ground state among collinear orders", "method": {"name": "r²SCAN", "program": "dft", "known_error": "On metals of V to Ni other than oxides and halides in our tests, it told rightly whether a magnet has a net moment or is an antiferromagnet in 82 of 96, made strong magnets' net moments 14% too large on average, and gave moments to 13 of 22 that have no magnetic order. Its competing phases and elements may have used any of our builds. Put on one zero, their energies agreed within 0.13 meV per atom in nine of ten, but about one magnetic run in fifty ended in another state."}, "notes": ["The moments are spins alone, and a site's is that within a sphere whose radius is about 0.4 of its atom's shortest bond.", "A label such as Rh1 counts that element's sites, in the structure's order.", "The polarisation is averaged over about 0.1 eV.", "Moments that are too large can reverse the polarisation's sign, as they do in iron.", "In our tests r²SCAN made most magnetic metals' net moments too large, a few by over half. A weak moment can be several times too large, and even a large one may not be real."], "caution": "Some of these results are doubtful; see the notes after them.", "values": {"magnetic_order": "ferromagnetic", "kind_of_order_is_decided_in_this_method": true, "net_moment_μB_per_formula_unit": 4.75, "magnetisation_T": 0.29, "site_moments_μB": {"Mn": 4.15, "Rh1": 0.15, "Rh2": 0.09}, "spin_polarisation_at_fermi_level_percent": 15, "list_of_orders": [{"order": "parallel spins", "energy_meV_per_magnetic_atom": 0}, {"order": "spins opposed in none of the Mn–Mn pairs at 4.49 Å, none at 6.36 Å and all at 7.11 Å", "energy_meV_per_magnetic_atom": 1.5}, {"order": "spins opposed in none of the Mn–Mn pairs at 4.49 Å, all at 6.36 Å and none at 7.11 Å", "energy_meV_per_magnetic_atom": 10.9}, {"order": "spins opposed in none of the Mn–Mn pairs at 4.49 Å, all at 6.36 Å and all at 7.11 Å", "energy_meV_per_magnetic_atom": 13.5}, {"order": "spins opposed in all of the Mn–Mn pairs at 4.49 Å, none at 6.36 Å and half at 7.11 Å", "energy_meV_per_magnetic_atom": 30}]}, "structure": {"cell": {"a": 4.491, "b": 13.484, "c": 6.364}, "sites": [["Mn", "2a", 0, 0, 0], ["Rh", "4l", 0, 0.5, 0.2495], ["Rh", "8n", 0, 0.1662, 0.2476], ["In", "2d", 0, 0, 0.5], ["In", "4i", 0, 0.337, 0], ["In", "4j", 0, 0.3331, 0.5]], "relaxed_in": "r²SCAN", "starting_structure": "a calculated one from the Alexandria database"}, "ground_state": {"method": "r²SCAN", "program": "dft", "energy_above_hull_meV_per_atom": 0}, "notes_on_the_results": {"notes": ["By their coarse meshes of k-points, the list's energies can be several meV off.", "This is the lowest state found from seven collinear starts. The list's distances and energies, per Mn, are from rougher runs with fewer k-points, on the structure relaxed from parallel spins. With the full k-points, and relaxed only where that promised a gain, the best other state lies 4.9 meV per Mn higher. The list leaves out further states, from +29 up."]}}